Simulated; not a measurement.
{"formula": "NaEu(C2O4)(SO3)·3H2O", "space_group": "P-1", "property": "magnetic ordering temperature, exchange couplings and magnons", "method": {"name": "r²SCAN+U (U = 5.4 eV on Eu) linear response, with a classical Monte Carlo", "program": "The DFT code and UppASD 6.0.2", "known_error": "Our tests had too few crystals with such spins to give its error."}, "notes": ["These values belong to the calculated collinear order, which may well not be the real one, and another order would have others.", "The spins are turned slightly, with all the electrons free to relax, and the energy is mapped on E = −Σ J e·e over pairs of unit vectors, so a positive J favours parallel spins.", "The response is on a k-mesh of 60 points, with 432 empty bands and a smearing of 0.05 eV.", "The Curie–Weiss temperature is much rougher than an ordering temperature, and can have the wrong sign where couplings compete.", "With the same couplings, quantum spins S would have mean-field and Curie–Weiss temperatures (S + 1)/S times as large as these classical ones.", "The model leaves out the spins' dipolar energy, which matters where they order at a few kelvin.", "With a U the couplings and magnons may still be too strong. Classical spins order too low, which can hide that in the temperature.", "The remaining notes are on the crystal's structure and ground state.", "r²SCAN puts Eu's filled 4f levels too high, which narrows the gap of a compound of divalent Eu or closes it, and its volume can be 5% too small. It also binds trivalent Eu too weakly, by about 0.6 eV for each Eu atom beyond its usual error, in our test against measurement.", "Beside the open 4f shell of trivalent Ce, Eu or Yb, the gap in r²SCAN+rVV10 usually opens at the 4f levels, and was 4 to 8 times too narrow in our tests on five oxides.", "r²SCAN+rVV10 can choose the wrong magnetic order, or give one to a crystal that really has none."], "caution": "Some of these results are doubtful; see the notes after them.", "structure": {"cell": {"a": 6.279, "b": 8.388, "c": 9.484, "alpha": 89.16, "beta": 72.04, "gamma": 69.47}, "sites": [["Na", "2i", 0.2387, 0.4653, 0.0651], ["Eu", "2i", 0.3748, 0.1283, 0.3378], ["H", "2i", 0.0425, 0.2078, 0.9594], ["H", "2i", 0.1152, 0.7162, 0.8754], ["H", "2i", 0.0734, 0.0287, 0.7517], ["H", "2i", 0.1568, 0.1806, 0.7154], ["H", "2i", 0.4254, 0.6925, 0.1959], ["H", "2i", 0.4946, 0.4926, 0.7515], ["C", "2i", 0.0047, 0.4702, 0.5766], ["C", "2i", 0.4709, 0.9197, 0.0232], ["S", "2i", 0.2617, 0.7678, 0.55], ["O", "2i", 0.0028, 0.6977, 0.9648], ["O", "2i", 0.0054, 0.8847, 0.6348], ["O", "2i", 0.11, 0.42, 0.3129], ["O", "2i", 0.1284, 0.3157, 0.577], ["O", "2i", 0.1712, 0.0848, 0.778], ["O", "2i", 0.3746, 0.7029, 0.6727], ["O", "2i", 0.3888, 0.8929, 0.4837], ["O", "2i", 0.4055, 0.9065, 0.1604], ["O", "2i", 0.4711, 0.5711, 0.1667], ["O", "2i", 0.4935, 0.8152, 0.9215]], "relaxed_in": "r²SCAN+rVV10", "starting_structure": "a measured one from the Crystallography Open Database"}, "values": {"curie_temperature_K": null}, "ground_state": {"method": "r²SCAN+rVV10", "program": "dft", "energy_above_hull_meV_per_atom": 64, "magnetic_order": "ferromagnetic", "kind_of_order_is_decided_in_this_method": false}, "notes_on_the_results": {"notes": ["None of the figures below is given as a value, since its Eu has the moment of the trivalent ion, whose real orbital moment cancels its spin, so that the real crystal may lack the model's spins on Eu.", "In this calculation it is an insulator. Its spins are Eu 6.00 μB, with what they induce around them.", "The chief couplings in meV, each with the first atom's number of such neighbours: Eu–Eu +0.18 (1 at 4.12 Å), +0.02 (2 at 6.28 Å), −0.09 (1 at 6.32 Å), −0.03 (1 at 6.45 Å).", "All of one atom's couplings add up to: Eu +0.10 meV. The model fades them out between 7 and 14 Å, and each sum is of the faded ones, though the chief couplings are given whole.", "Cooled in UppASD, the model ends in another collinear order, 0.11 meV per spin below this order. That gain is 68.5% of the cooled state's energy. In that state the Eu–Eu pairs at 6.32 Å that are parallel in this order have a mean cosine of −1.00, and the Eu–Eu pairs at 6.45 Å that are parallel in this order have a mean cosine of −1.00.", "In a classical Monte Carlo (UppASD) the cooled state orders at 0.63 K, against 1.3 K in mean field. That state isn't the collinear order that was calculated. Couplings from small turns may not hold so far from the calculated order, so they suggest only that turning some spins would lower it. The Curie–Weiss temperature is +0.40 K.", "In our tests this response put near neighbours' couplings up to about 4 meV too far in favour of the order that it started from. With couplings as weak as these, that can decide whether the order is stable, and raise its temperature and its magnons' energies and speeds.", "The remaining notes are on the crystal's structure and ground state.", "Its Eu has a moment of about 6 μB, which marks it as trivalent, or nearly so. The real trivalent ion has no moment in its ground state, since its orbital moment, which is left out here, cancels its spin. r²SCAN+rVV10 also puts its one empty majority-spin 4f level at or just above the Fermi level, which closes any real gap or makes it far too narrow.", "The magnetic order is undecided, since the lowest states are too close to rank with confidence."]}, "run_times": {"this_property": ["r²SCAN+U single point (42 atoms, 48 k-points, spin-polarised, light settings): 24 s on 16 vCPUs (AMD EPYC).", "r²SCAN+U single point with exchange couplings (42 atoms, 60 k-points, spin-polarised): 14 min on 32 vCPUs (AMD EPYC).", "UppASD, classical Heisenberg Monte Carlo temperature scan with the model's ground state (2 spins and 55 couplings per cell, supercells of some thousands of spins): 29 s on 16 vCPUs (AMD EPYC).", "Together these used 7.7 vCPU-hours."]}}